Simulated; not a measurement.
{"material": "amorphous Zr₀.₆Hf₀.₄O₂ on 4H-SiC", "family": "amorphous insulators on GaN and silicon carbide", "design": {"channel": "4H-SiC", "host": "Zr", "guest": "Hf", "share": 0.4, "nitrogen": 0}, "what": "one cell of amorphous Zr₀.₆Hf₀.₄O₂", "formula": "Hf13Zr20O66", "method": "Quenched from the melt with the learned potential PET-MAD, which also gave the vibrations, and relaxed with its cell in r²SCAN (our DFT code). The gap with vibrations is from one snapshot, so its difference from the gap at rest is noisy. A gap is at Γ. It passes over one filled level for every 20 anions, and up to as many empty ones that are spread over fewer than ten atoms. The optical permittivity is from r²SCAN in VASP.", "check_against_measurements": {"summary": "Barriers for holes were compared with 18 photoemission values from three groups, mostly of simple oxides on GaN. A change of insulator within one group's values was 0.63 eV off, against 1.03 eV for predicting no change, but among the metal oxides alone it was hardly better than predicting no change. Barriers for electrons failed the same check (1.6 eV off, no better than no change), and oxynitrides, the interface's own dipole and the other properties are unchecked.", "properties": {"barrier for holes": {"bar": "missed, with an error in a change of 0.63 eV, where 0.5 was allowed and predicting no change gives 1.03", "least_change_taken_as_resolved": "0.65 eV"}}, "failed": {"barrier for electrons": "an error in a change of 1.63 eV, against a bar of 0.50 and 1.60 for predicting no change"}}, "known_limit": "Against 12 measured cases on GaN and SiC, ten of this method's conduction edges were within about 0.8 eV, as often high as low. MgO's was about 3 eV too low, and that of an oxide of Al and Ti 1.5 eV too high. So a change in the barrier for electrons between insulators was no better than predicting none.", "caveats": ["By our own rule, a cell is partly crystallised if its cations' strongest Bragg peak is over half a perfect crystal's. Glassy ones have 0.15 to 0.4 of it, and some lie between.", "The hybrid's gaps of these glasses can miss those of real films by about 2 eV either way. Silica's is 9.9 eV against a measured 8.9 (Afanas'ev and Stesmans, 2000), and MgO's barriers on GaN are 2.3 eV for holes and 0.1 for electrons, against a measured 1.2 and 2.8 (Supardan and colleagues, 2019)."], "quench_ps": 14.1, "partly_crystallised": false, "density_g_cm3": 7.058, "optical_permittivity_zz": 4.584, "gap_ev": {"r2scan": 4.411, "hse06": 5.228, "dielectric_dependent_pbe0": 5.691, "dielectric_dependent_pbe0_with_vibrations": 5.568}, "cations": {"Hf": {"anions_around": 6.846, "median_bond_angstrom": 2.13}, "Zr": {"anions_around": 6.8, "median_bond_angstrom": 2.131}}, "largest_force_left_ev_angstrom": 0.046, "structure_from_learned_potential": {"lattice_angstrom": [[10.738, 0.0, 0.0], [0.0, 10.738, 0.0], [0.0, 0.0, 10.738]], "sites_fractional": [["O", 0.2919, 0.2989, 0.2844], ["Hf", 0.7843, 0.5895, 0.9834], ["Zr", 0.3274, 0.6858, 0.9891], ["O", 0.1474, 0.914, 0.6689], ["O", 0.3155, 0.2777, 0.0322], ["O", 0.1335, 0.5757, 0.3176], ["O", 0.4114, 0.5127, 0.9284], ["Hf", 0.4891, 0.9659, 0.415], ["O", 0.175, 0.7934, 0.0515], ["O", 0.3853, 0.6422, 0.6696], ["Zr", 0.1198, 0.1947, 0.3517], ["O", 0.6966, 0.932, 0.0706], ["O", 0.8463, 0.5736, 0.7986], ["O", 0.6739, 0.8743, 0.3034], ["O", 0.9739, 0.5953, 0.0008], ["Zr", 0.9909, 0.4987, 0.4263], ["O", 0.792, 0.4303, 0.075], ["O", 0.8176, 0.3703, 0.2914], ["Zr", 0.8351, 0.7221, 0.6747], ["O", 0.6035, 0.0373, 0.5528], ["O", 0.5161, 0.1335, 0.0215], ["Zr", 0.9128, 0.2903, 0.1331], ["O", 0.9186, 0.3595, 0.7802], ["O", 0.4049, 0.1894, 0.5748], ["Zr", 0.7842, 0.7299, 0.3758], ["O", 0.035, 0.6937, 0.723], ["O", 0.7193, 0.8055, 0.5439], ["O", 0.9902, 0.1091, 0.213], ["Zr", 0.421, 0.3239, 0.435], ["O", 0.1761, 0.3594, 0.7913], ["Hf", 0.2396, 0.0832, 0.6067], ["Zr", 0.2223, 0.741, 0.6982], ["O", 0.3305, 0.9655, 0.4977], ["O", 0.1409, 0.8207, 0.2892], ["O", 0.5687, 0.0159, 0.8084], ["O", 0.3209, 0.0877, 0.7841], ["O", 0.647, 0.6018, 0.3758], ["Zr", 0.3405, 0.4616, 0.7567], ["O", 0.9515, 0.8613, 0.1379], ["O", 0.4871, 0.8122, 0.9833], ["O", 0.4006, 0.6993, 0.1748], ["Zr", 0.7672, 0.2814, 0.4571], ["Hf", 0.5156, 0.6036, 0.5331], ["O", 0.4727, 0.1494, 0.345], ["O", 0.0927, 0.0446, 0.4679], ["Zr", 0.3934, 0.1379, 0.1737], ["Hf", 0.4122, 0.9702, 0.905], ["O", 0.2045, 0.5667, 0.0911], ["Zr", 0.0362, 0.5225, 0.8084], ["Zr", 0.3012, 0.6837, 0.3439], ["O", 0.2237, 0.0737, 0.2434], ["Zr", 0.2069, 0.391, 0.1353], ["O", 0.0704, 0.3014, 0.0187], ["O", 0.3085, 0.8268, 0.8441], ["Zr", 0.8231, 0.9925, 0.2105], ["O", 0.0701, 0.4736, 0.6009], ["O", 0.2016, 0.7293, 0.5082], ["O", 0.923, 0.9034, 0.6198], ["O", 0.6743, 0.6499, 0.1262], ["O", 0.6612, 0.254, 0.8542], ["Zr", 0.7, 0.0786, 0.9417], ["Hf", 0.666, 0.4706, 0.2372], ["O", 0.6506, 0.2918, 0.6165], ["Zr", 0.7877, 0.9985, 0.5198], ["O", 0.531, 0.3847, 0.1469], ["Hf", 0.5615, 0.8097, 0.1538], ["O", 0.0655, 0.0329, 0.9546], ["Zr", 0.0663, 0.8603, 0.476], ["Hf", 0.0135, 0.2846, 0.6334], ["O", 0.8345, 0.4347, 0.5533], ["Hf", 0.1227, 0.9601, 0.1273], ["Hf", 0.9747, 0.9561, 0.7997], ["Hf", 0.738, 0.42, 0.73], ["O", 0.3881, 0.526, 0.3917], ["O", 0.4527, 0.9516, 0.2216], ["O", 0.0847, 0.1367, 0.7333], ["O", 0.8965, 0.8997, 0.3786], ["Hf", 0.0524, 0.6815, 0.1618], ["O", 0.2133, 0.5982, 0.8361], ["O", 0.9762, 0.2957, 0.4447], ["Zr", 0.1825, 0.1822, 0.9015], ["O", 0.434, 0.3027, 0.8031], ["O", 0.9297, 0.6781, 0.4988], ["O", 0.2851, 0.0378, 0.0257], ["O", 0.6504, 0.4885, 0.8911], ["Hf", 0.5381, 0.1721, 0.7003], ["O", 0.8411, 0.0713, 0.8273], ["O", 0.0576, 0.3553, 0.2461], ["O", 0.5988, 0.3625, 0.3866], ["O", 0.4564, 0.765, 0.4326], ["O", 0.191, 0.2515, 0.524], ["O", 0.7895, 0.1554, 0.0941], ["O", 0.8489, 0.8184, 0.8358], ["Zr", 0.5267, 0.3511, 0.9633], ["O", 0.6646, 0.586, 0.6483], ["O", 0.8997, 0.6177, 0.2682], ["O", 0.8573, 0.1604, 0.5894], ["O", 0.4425, 0.4328, 0.5945], ["O", 0.769, 0.1087, 0.3607]]}, "structure_after_r2scan": {"lattice_angstrom": [[10.753, -0.233, 0.261], [-0.233, 10.612, -0.071], [0.261, -0.071, 10.734]], "sites_fractional": [["O", 0.2916, 0.3015, 0.2828], ["Hf", 0.7907, 0.6186, 0.9684], ["Zr", 0.3256, 0.6897, 0.9839], ["O", 0.1423, 0.9164, 0.672], ["O", 0.3217, 0.2846, 0.0305], ["O", 0.1428, 0.5696, 0.3085], ["O", 0.4124, 0.5216, 0.9273], ["Hf", 0.4839, 0.9718, 0.4124], ["O", 0.1764, 0.7964, 0.0546], ["O", 0.3918, 0.6543, 0.664], ["Zr", 0.1174, 0.1945, 0.3509], ["O", 0.6954, 0.9359, 0.0692], ["O", 0.8546, 0.5616, 0.7864], ["O", 0.6778, 0.8708, 0.2985], ["O", 0.9743, 0.603, 0.993], ["Zr", 0.9906, 0.4943, 0.4276], ["O", 0.7995, 0.4389, 0.0723], ["O", 0.8198, 0.3676, 0.2911], ["Zr", 0.8247, 0.7082, 0.6676], ["O", 0.5969, 0.0318, 0.5538], ["O", 0.5137, 0.1313, 0.0207], ["Zr", 0.9108, 0.3046, 0.1266], ["O", 0.9179, 0.3489, 0.7819], ["O", 0.406, 0.1904, 0.5724], ["Zr", 0.7924, 0.7331, 0.3646], ["O", 0.0361, 0.7094, 0.7383], ["O", 0.7102, 0.7913, 0.5397], ["O", 0.9949, 0.101, 0.2134], ["Zr", 0.4191, 0.3282, 0.4341], ["O", 0.1823, 0.3611, 0.7885], ["Hf", 0.2382, 0.0881, 0.6062], ["Zr", 0.2263, 0.7481, 0.6947], ["O", 0.3203, 0.9616, 0.4948], ["O", 0.1287, 0.8201, 0.2926], ["O", 0.5715, 0.0169, 0.8079], ["O", 0.3289, 0.0893, 0.7819], ["O", 0.6522, 0.602, 0.3724], ["Zr", 0.3468, 0.4681, 0.7544], ["O", 0.942, 0.8509, 0.1436], ["O", 0.4834, 0.8201, 0.9858], ["O", 0.3941, 0.6929, 0.1714], ["Zr", 0.7611, 0.2798, 0.4569], ["Hf", 0.5273, 0.6147, 0.5317], ["O", 0.4698, 0.1551, 0.342], ["O", 0.0866, 0.0496, 0.4783], ["Zr", 0.3916, 0.1436, 0.175], ["Hf", 0.4122, 0.9759, 0.9096], ["O", 0.1935, 0.5642, 0.0744], ["Zr", 0.0397, 0.52, 0.8048], ["Zr", 0.3058, 0.6805, 0.3483], ["O", 0.2247, 0.0676, 0.2522], ["Zr", 0.2117, 0.3963, 0.1376], ["O", 0.0779, 0.3012, 0.018], ["O", 0.3104, 0.8312, 0.8426], ["Zr", 0.8225, 0.9946, 0.2089], ["O", 0.0656, 0.4747, 0.6045], ["O", 0.1962, 0.7273, 0.5079], ["O", 0.9093, 0.8957, 0.6315], ["O", 0.6795, 0.6546, 0.1265], ["O", 0.6624, 0.2568, 0.8544], ["Zr", 0.7019, 0.0823, 0.941], ["Hf", 0.6752, 0.4701, 0.2312], ["O", 0.6451, 0.2916, 0.6166], ["Zr", 0.7825, 0.994, 0.5281], ["O", 0.5341, 0.3816, 0.1488], ["Hf", 0.5602, 0.8097, 0.1532], ["O", 0.0665, 0.0207, 0.9516], ["Zr", 0.0639, 0.8597, 0.4791], ["Hf", 0.0119, 0.2749, 0.6351], ["O", 0.8318, 0.4377, 0.5507], ["Hf", 0.1191, 0.9617, 0.1323], ["Hf", 0.9763, 0.9245, 0.8089], ["Hf", 0.7384, 0.4117, 0.7357], ["O", 0.392, 0.5291, 0.3948], ["O", 0.4546, 0.9525, 0.2222], ["O", 0.0882, 0.1376, 0.7364], ["O", 0.8954, 0.9051, 0.3875], ["Hf", 0.0557, 0.6768, 0.1608], ["O", 0.2163, 0.6021, 0.8273], ["O", 0.9747, 0.2926, 0.4479], ["Zr", 0.1821, 0.182, 0.9012], ["O", 0.4402, 0.3118, 0.8007], ["O", 0.9312, 0.6803, 0.4975], ["O", 0.2784, 0.0454, 0.0283], ["O", 0.6547, 0.496, 0.8964], ["Hf", 0.529, 0.1685, 0.7018], ["O", 0.8452, 0.0433, 0.8346], ["O", 0.0567, 0.3531, 0.245], ["O", 0.6018, 0.3629, 0.3863], ["O", 0.4624, 0.7715, 0.425], ["O", 0.1957, 0.2566, 0.5196], ["O", 0.7969, 0.1571, 0.0929], ["O", 0.8284, 0.785, 0.8546], ["Zr", 0.5235, 0.3599, 0.9635], ["O", 0.6638, 0.5822, 0.6564], ["O", 0.9046, 0.6062, 0.2724], ["O", 0.848, 0.1595, 0.5973], ["O", 0.4492, 0.4399, 0.5914], ["O", 0.7663, 0.1048, 0.3662]]}, "run_times": ["r²SCAN and HSE06 on the channel's crystal in our DFT code (8 atoms): 8 s on 16 vCPUs (Intel Xeon).", "melt, quench and vibrations of the glass with PET-MAD, 6 runs (99 atoms): 1,718 to 1,877 s each on 4 vCPUs (AMD EPYC).", "r²SCAN relaxation of the glass in our DFT code, 6 runs (99 atoms): 141 to 843 s each on 16 vCPUs (AMD EPYC, Intel Xeon).", "levels of the glass in our DFT code, once with HSE06 and twice with dielectric-dependent PBE0, 6 runs (99 atoms): 269 to 452 s each on 16 vCPUs (AMD EPYC).", "melt and quench of the insulator on the channel with PET-MAD, 10 runs (270 atoms): 1,110 to 1,715 s each on 16 vCPUs (AMD EPYC).", "r²SCAN relaxation of the stack in our DFT code, 10 runs (366 atoms): 184 to 446 s each on 16 vCPUs (AMD EPYC)."]}